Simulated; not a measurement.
{"formula": "Sr3Rh8B6", "space_group": "Fmmm", "property": "Seebeck coefficient against doping and temperature", "of": {"carriers": "electrons"}, "method": {"name": "Boltzmann equation at a constant relaxation time, on HSE06's bands with spin–orbit coupling, as our own script fitted them to its levels and r²SCAN's", "program": "The DFT code and BoltzTraP2 26.3.1", "known_error": "In our tests on five undoped semimetals at 300 K, it had the wrong sign in two, and missed the measured coefficients by 8 to 79 μV/K, while it gave another, Fe₂VAl, a false gap of about 1 eV. In later tests with the DFT code on ScAs and WSi₂, whose bands overlap by over 1 eV, it had the right signs, and missed their small coefficients by up to 7 μV/K. Our only test on a doped crystal whose bands overlap by over 0.1 eV in r²SCAN was Cu₃SbSe₄, which is really a semiconductor, and there it missed measured coefficients by up to 370 μV/K."}, "notes": ["Each mass is that of one parabolic band with as many electrons and the same conductivity or Seebeck coefficient. Those are of the electrons alone, and count the undoped crystal's own among them.", "The values without an axis are for grains of all orientations side by side.", "While one sign of carrier conducts, the coefficient depends on how the relaxation time changes with energy, and not on its length. The second set of values has scattering in proportion to the density of states, which in doped crystals missed measurements by more, nearly always falling short, and sometimes had the wrong sign. Among undoped semimetals it had the measured sign in CoSi, NbP, NbAs, TaAs and ScAs, but on r²SCAN's bands not in Fe₂VAl.", "Doping only moves the Fermi level in the static crystal's bands, which is crude at 10²¹ per cm³. Phonon drag and polarons are left out, and whether the crystal can be so doped or so heated isn't calculated."], "caution": "Some of these results are doubtful; see the notes after them.", "values": {"net_doping_per_cm3": [1e+18, 1e+19, 1e+20, 1e+21], "seebeck_coefficient_microvolt_per_K": {"300 K": [4, 4, 5, 4], "600 K": [5, 5, 5, 7], "900 K": [5, 5, 5, 9]}, "seebeck_coefficient_with_scattering_by_density_of_states_microvolt_per_K": {"300 K": [-13, -13, -13, -1], "600 K": [-17, -17, -16, -6], "900 K": [-19, -19, -19, -9]}, "seebeck_coefficient_by_axis_microvolt_per_K": {"a": {"300 K": [2, 2, 2, 0], "600 K": [2, 2, 2, 1], "900 K": [1, 1, 1, 2]}, "b": {"300 K": [4, 4, 4, 4], "600 K": [2, 2, 2, 4], "900 K": [-1, -1, -1, 3]}, "c": {"300 K": [8, 8, 8, 11], "600 K": [13, 13, 13, 20], "900 K": [17, 17, 17, 24]}}, "conductivity_over_relaxation_time_1e18_per_ohm_m_s": {"300 K": [230, 230, 230, 220], "600 K": [230, 230, 230, 220], "900 K": [220, 220, 220, 220]}, "conductivity_over_relaxation_time_by_axis_1e18_per_ohm_m_s": {"a": {"300 K": [250, 250, 250, 250], "600 K": [250, 250, 250, 250], "900 K": [250, 250, 250, 250]}, "b": {"300 K": [230, 230, 230, 220], "600 K": [230, 230, 230, 220], "900 K": [220, 220, 220, 220]}, "c": {"300 K": [210, 210, 200, 190], "600 K": [200, 200, 200, 180], "900 K": [190, 190, 190, 180]}}, "undoped_seebeck_coefficient_microvolt_per_K": {"300 K": 4, "600 K": 5, "900 K": 5}, "undoped_seebeck_coefficient_with_scattering_by_density_of_states_microvolt_per_K": {"300 K": -13, "600 K": -17, "900 K": -20}, "undoped_seebeck_coefficient_by_axis_microvolt_per_K": {"a": {"300 K": 2, "600 K": 2, "900 K": 1}, "b": {"300 K": 4, "600 K": 2, "900 K": -1}, "c": {"300 K": 8, "600 K": 13, "900 K": 17}}, "undoped_conductivity_over_relaxation_time_1e18_per_ohm_m_s": {"300 K": 230, "600 K": 230, "900 K": 220}, "undoped_conductivity_over_relaxation_time_by_axis_1e18_per_ohm_m_s": {"a": {"300 K": 250, "600 K": 250, "900 K": 250}, "b": {"300 K": 230, "600 K": 230, "900 K": 220}, "c": {"300 K": 210, "600 K": 200, "900 K": 190}}, "undoped_carriers_of_each_sign_per_cm3": {"300 K": 1.6e+21, "600 K": 1.6e+21, "900 K": 1.8e+21}, "fermi_level_above_the_conduction_band_bottom_eV": {"300 K": [0.43, 0.43, 0.44, 0.51], "600 K": [0.44, 0.44, 0.45, 0.51], "900 K": [0.45, 0.45, 0.46, 0.52]}, "conductivity_mass_in_electron_masses": {"300 K": [0.43, 0.43, 0.43, 0.47], "600 K": [0.45, 0.45, 0.45, 0.5], "900 K": [0.48, 0.49, 0.49, 0.53]}, "seebeck_mass_in_electron_masses": {"300 K": [0.82, 0.82, 0.81, 0.64], "600 K": [0.79, 0.79, 0.78, 0.68], "900 K": [0.77, 0.77, 0.76, 0.68]}, "overlap_of_these_bands_eV": 0.93}, "structure": {"cell": {"a": 5.578, "b": 9.961, "c": 17.099}, "sites": [["Sr", "4a", 0, 0, 0], ["Sr", "8i", 0, 0, 0.1833], ["Rh", "8f", 0.25, 0.25, 0.25], ["Rh", "8i", 0, 0, 0.4132], ["Rh", "16j", 0.25, 0.25, 0.0842], ["B", "8h", 0, 0.3358, 0], ["B", "16m", 0, 0.1655, 0.331]], "relaxed_in": "r²SCAN", "starting_structure": "a measured one from the Crystallography Open Database"}, "ground_state": {"method": "r²SCAN", "program": "dft", "energy_above_hull_meV_per_atom": 0, "magnetic_order": "none"}, "notes_on_the_results": {"notes": ["Those differ slightly, which adds to the error of any difference between the runs, and can by itself fail a check.", "The bands are r²SCAN's, corrected by a fit to HSE06's own levels at 60 k-points. Near the edges the fit misses a point that is left out of it by about 29 meV, on average.", "The bands have an overlap of 0.93 eV, against an overlap of 0.76 eV in r²SCAN with spin–orbit coupling. A narrow gap or an overlap can change much with the method, and these results with it. HSE06 was made self-consistent on a thin k-mesh, which can widen a narrow gap by about 0.05 eV.", "Within 0.3 eV of their bottom, the conduction bands have minima at a point near k = (0.27, 0.8, 0.99) (4 valleys) and at a point near k = (0.29, 1, 0.71) (4 valleys, 0.03 eV higher). Here k is in the reciprocal axes of the conventional cell. Near the valence band's top the fit misses one of HSE06's own levels by 36 meV. Valleys with a barrier of under 15 meV between them count as one.", "BoltzTraP2 interpolated the bands from 767 k-points that symmetry leaves distinct, and misses further points in and around the overlap by about 8 meV.", "If the real crystal has a gap, even HSE06 may leave it too narrow or closed, since the structure was relaxed without one, which can move the bonds that set it.", "The undoped crystal's own electrons and holes change the coefficient by 10 μV/K or more up to 10²¹ per cm³ at 300 K, up to 10²¹ at 600 K and up to 10²¹ at 900 K, and the second set's often at heavier doping and lower temperature too. Those values, of which some even have their sign reversed, hang on the overlap, and on giving electrons and holes the same relaxation time.", "The undoped values hang on the overlap, and the coefficient above all on the assumption that electrons and holes have the same relaxation time. At 300, 600 and 900 K the two sets disagree even in its sign, so the bands alone don't settle it.", "No doping that was calculated gives the coefficient the carriers' own sign, so they have no power factor."]}, "run_times": {"this_property": ["r²SCAN+SOC single point with band energies, 17 runs (17 atoms, 240 k-points): from 30 s (bands at 6 k-points) to 69 s (bands at 65 k-points) on 16 vCPUs, summing to 16 min.", "Gaussian-process model of a hybrid's correction to the bands, 5 runs: 2 to 3 s each on 4 vCPUs, summing to 11 s.", "HSE06+SOC single point with band energies, 2 runs (17 atoms, 15 k-points, bands at 9 k-points, light settings): 9.9 to 11 min each on 16 vCPUs (AMD EPYC).", "HSE06+SOC single point with band energies, 3 runs (17 atoms, 15 k-points, bands at 12 k-points, light settings): 60 s to 1.9 min each on 16 vCPUs (AMD EPYC), summing to 4.6 min.", "BoltzTraP2, band interpolation and Boltzmann transport (17 atoms, 20 bands, 767 irreducible k-points): 32 s on 4 vCPUs (AMD EPYC).", "BoltzTraP2, band interpolation and search for valleys (17 atoms, 20 bands, 767 irreducible k-points): 23 s on 4 vCPUs (AMD EPYC).", "Together these used 11 vCPU-hours."]}}